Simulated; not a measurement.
{"formula": "MgH2", "space_group": "P4_2/mnm", "property": "formation and cohesive energy", "units": {"formation energy": "eV per atom", "cohesive energy": "eV per atom"}, "notes": ["The measured volume is a single paper's, mostly at room temperature, and other papers' can differ from it by 1 or 2%.", "These energies are for 0 K, without zero-point motion, and without spin–orbit coupling unless their method names it.", "The starting structure is a measured one from the Crystallography Open Database, with 6 atoms in the primitive cell.", "A method without structure_from relaxed the crystal itself. Its time sums all of its runs on this crystal, with any search of magnetic orders. A method with structure_from starts from that ground state, whose runs its time leaves out, and so does one with relaxed_again_from, which then relaxes the crystal by its own method. Runs on elements and free atoms, which many crystals share, are mostly left out too. Machines differ, so like runs' times can differ severalfold. K-points are counted before symmetry."], "calculated": {"learned potentials": [{"method": "MACE-MPA-0 (a learned potential that was trained on PBE), at its own relaxed structure and not DFT's", "program": "UPET 0.3.1; MACE 0.3.16; ASE 3.30", "values": {"formation energy": -0.172}, "vCPU_hours": 0.21, "longest_run": "The learned potentials MACE-MPA-0, PET-MAD, PET-OMat and PET-OMATPES, relaxation in each (12 atoms): 35 s on 4 vCPUs (Intel Xeon)", "time_is_shared_with": ["PET-MAD", "PET-OMATPES", "PET-OMat"]}, {"method": "PET-MAD (a learned potential that was trained on r²SCAN), at its own relaxed structure and not DFT's", "program": "UPET 0.3.1; MACE 0.3.16; ASE 3.30", "values": {"formation energy": -0.27}, "vCPU_hours": 0.21, "longest_run": "The learned potentials MACE-MPA-0, PET-MAD, PET-OMat and PET-OMATPES, relaxation in each (12 atoms): 35 s on 4 vCPUs (Intel Xeon)", "time_is_shared_with": ["PET-OMATPES", "PET-OMat", "MACE-MPA-0"]}, {"method": "PET-OMat (a learned potential that was trained on PBE), at its own relaxed structure and not DFT's", "program": "UPET 0.3.1; MACE 0.3.16; ASE 3.30", "values": {"formation energy": -0.174}, "vCPU_hours": 0.21, "longest_run": "The learned potentials MACE-MPA-0, PET-MAD, PET-OMat and PET-OMATPES, relaxation in each (12 atoms): 35 s on 4 vCPUs (Intel Xeon)", "time_is_shared_with": ["PET-MAD", "PET-OMATPES", "MACE-MPA-0"]}, {"method": "PET-OMATPES (a learned potential that was trained on r²SCAN), at its own relaxed structure and not DFT's", "program": "UPET 0.3.1; MACE 0.3.16; ASE 3.30", "values": {"formation energy": -0.262}, "vCPU_hours": 0.21, "longest_run": "The learned potentials MACE-MPA-0, PET-MAD, PET-OMat and PET-OMATPES, relaxation in each (12 atoms): 35 s on 4 vCPUs (Intel Xeon)", "time_is_shared_with": ["PET-MAD", "PET-OMat", "MACE-MPA-0"]}], "the local density approximation": [{"method": "LDA", "program": "our DFT code", "notes": ["Its PAW files were made for PBE, and in tests two programs' LDA formation energies typically differed by 0.01 eV per atom, and by 0.02 in oxides."], "values": {"formation energy": -0.302}, "vCPU_hours": 0.01, "longest_run": "Our DFT code, LDA single point (6 atoms, 144 k-points, spin-polarised): 2 s on 4 vCPUs (AMD EPYC)"}], "GGAs": [{"method": "AM05", "program": "VASP 6.6.1", "notes": ["H₂ and N₂ may have been run in smaller boxes in this functional, which moves their energies by about 4 and 3 meV per atom."], "values": {"formation energy": -0.126}}, {"method": "BLYP", "program": "our DFT code", "values": {"formation energy": -0.282}, "vCPU_hours": 0.018, "longest_run": "Our DFT code, BLYP relaxation (6 atoms, 144 k-points, 6 steps): 7 s on 4 vCPUs (Intel Xeon)"}, {"method": "PBE", "program": "VASP 6.6.1", "values": {"formation energy": -0.18}}, {"method": "PBE", "program": "our DFT code", "values": {"formation energy": -0.181}, "vCPU_hours": 0.011, "longest_run": "Our DFT code, PBE relaxation (6 atoms, 144 k-points, 6 steps): 5 s on 4 vCPUs (Intel Xeon)"}, {"method": "PBEsol", "program": "our DFT code", "values": {"formation energy": -0.207}, "vCPU_hours": 0.014, "longest_run": "Our DFT code, PBEsol single point (6 atoms, 144 k-points, spin-polarised): 4 s on 4 vCPUs (Intel Xeon)"}, {"method": "PBEsol", "program": "VASP 6.6.1", "values": {"formation energy": -0.207}}, {"method": "revPBE", "program": "our DFT code", "values": {"formation energy": -0.122}, "vCPU_hours": 0.014, "longest_run": "Our DFT code, revPBE relaxation (6 atoms, 144 k-points, 6 steps): 4 s on 4 vCPUs (AMD EPYC)"}, {"method": "RPBE", "program": "our DFT code", "values": {"formation energy": -0.122}, "vCPU_hours": 0.014, "longest_run": "Our DFT code, RPBE relaxation (6 atoms, 144 k-points, 6 steps): 5 s on 4 vCPUs (AMD EPYC)"}], "GGAs with dispersion forces": [{"method": "BEEF-vdW", "program": "VASP 6.6.1", "values": {"formation energy": -0.2}}, {"method": "optB86b-vdW", "program": "VASP 6.6.1", "values": {"formation energy": -0.255}}, {"method": "optB88-vdW", "program": "VASP 6.6.1", "values": {"formation energy": -0.308}}, {"method": "PBE+D3", "program": "our DFT code", "values": {"formation energy": -0.221}, "vCPU_hours": 0.014, "longest_run": "Our DFT code, PBE+D3 single point (6 atoms, 144 k-points, spin-polarised): 4 s on 4 vCPUs (Intel Xeon)"}, {"method": "rev-vdW-DF2", "program": "VASP 6.6.1", "values": {"formation energy": -0.249}}, {"method": "revPBE+D3", "program": "our DFT code", "values": {"formation energy": -0.204}, "vCPU_hours": 0.017, "longest_run": "Our DFT code, revPBE+D3 relaxation (6 atoms, 144 k-points, 4 steps): 5 s on 4 vCPUs (Intel Xeon)"}, {"method": "rVV10", "program": "VASP 6.6.1", "values": {"formation energy": -0.269}}, {"method": "vdW-DF-cx", "program": "VASP 6.6.1", "values": {"formation energy": -0.227}}, {"method": "vdW-DF2", "program": "VASP 6.6.1", "values": {"formation energy": -0.377}}, {"method": "vdW-DF3-opt2", "program": "VASP 6.6.1", "values": {"formation energy": -0.264}}, {"method": "BEEF-vdW, with its ensemble's spread", "program": "VASP 6.6.1", "relaxed_again_from": "r²SCAN", "uncertainty_of_the_calculation": {"formation energy": 0.17}, "values": {"formation energy": -0.2}}], "meta-GGAs": [{"method": "LAK", "program": "VASP 6.6.1", "values": {"formation energy": -0.281}}, {"method": "MS2", "program": "VASP 6.6.1", "values": {"formation energy": -0.312}}, {"method": "OFR2", "program": "VASP 6.6.1", "notes": ["In our tests this functional took one or more elements, which it isn't run on, to energies that seem too low by over 0.1 eV per atom. A compound could do the same."], "values": {"formation energy": -0.239}}, {"method": "revTPSS", "program": "VASP 6.6.1", "notes": ["In our tests this functional took one or more elements, which it isn't run on, to energies that seem too low by over 0.1 eV per atom. A compound could do the same."], "values": {"formation energy": -0.3}}, {"method": "r²SCAN", "program": "our DFT code", "values": {"formation energy": -0.265, "cohesive energy": 2.39}, "vCPU_hours": 0.023, "longest_run": "Our DFT code, r²SCAN relaxation (6 atoms, 144 k-points, 5 steps): 6 s on 4 vCPUs (Intel Xeon Platinum 8488C)"}, {"method": "r²SCAN", "program": "VASP 6.6.1", "values": {"formation energy": -0.269, "cohesive energy": 2.39}}, {"method": "r²SCAN", "program": "ABINIT 10.8.3", "values": {"formation energy": -0.265}}, {"method": "r²SCAN+D3", "program": "our DFT code", "values": {"formation energy": -0.284}, "vCPU_hours": 0.021, "longest_run": "Our DFT code, r²SCAN+D3 relaxation (6 atoms, 144 k-points, 5 steps): 7 s on 4 vCPUs (Intel Xeon)"}, {"method": "r²SCAN+D4", "program": "our DFT code", "values": {"formation energy": -0.297}, "vCPU_hours": 0.023, "longest_run": "Our DFT code, r²SCAN+D4 relaxation (6 atoms, 144 k-points, 4 steps): 9 s on 4 vCPUs (Intel Xeon)"}, {"method": "r²SCAN+rVV10", "program": "our DFT code", "values": {"formation energy": -0.277, "cohesive energy": 2.44}, "vCPU_hours": 0.046, "longest_run": "Our DFT code, r²SCAN+rVV10 relaxation (6 atoms, 144 k-points, 5 steps): 15 s on 4 vCPUs (Intel Xeon)"}, {"method": "SCAN", "program": "VASP 6.6.1", "values": {"formation energy": -0.28}}], "hybrid functionals": [{"method": "B3LYP", "program": "our DFT code", "values": {"formation energy": -0.329}, "vCPU_hours": 0.5, "longest_run": "Our DFT code, B3LYP relaxation (6 atoms, 54 k-points, 4 steps): 66 s on 16 vCPUs (Intel Xeon)"}, {"method": "HSE06", "program": "our DFT code", "values": {"formation energy": -0.224}, "vCPU_hours": 0.084, "longest_run": "Our DFT code, HSE06 relaxation (6 atoms, 54 k-points, 3 steps): 8 s on 16 vCPUs (Intel Xeon)"}, {"method": "HSE06", "program": "VASP 6.6.1", "values": {"formation energy": -0.223}}, {"method": "HSE06+D3", "program": "our DFT code", "values": {"formation energy": -0.254}, "vCPU_hours": 0.12, "longest_run": "Our DFT code, r²SCAN+rVV10 relaxation (6 atoms, 144 k-points, 5 steps): 15 s on 4 vCPUs (Intel Xeon)"}, {"method": "HSEsol", "program": "our DFT code", "values": {"formation energy": -0.252}, "vCPU_hours": 0.12, "longest_run": "Our DFT code, HSEsol relaxation (6 atoms, 54 k-points, 3 steps): 14 s on 16 vCPUs (AMD EPYC)"}, {"method": "PBE0", "program": "our DFT code", "values": {"formation energy": -0.232}, "vCPU_hours": 0.11, "longest_run": "Our DFT code, PBE0 single point with band energies (6 atoms, 108 k-points, bands at 5 k-points): 12 s on 16 vCPUs (AMD EPYC)"}, {"method": "r²SCAN0", "program": "our DFT code", "values": {"formation energy": -0.287}, "vCPU_hours": 0.15, "longest_run": "Our DFT code, r²SCAN0 relaxation (6 atoms, 54 k-points, 3 steps): 20 s on 16 vCPUs (AMD EPYC)"}, {"method": "r²SCANh", "program": "our DFT code", "values": {"formation energy": -0.274}, "vCPU_hours": 0.093, "longest_run": "Our DFT code, r²SCANh single point with band energies (6 atoms, 108 k-points, bands at 5 k-points): 8 s on 16 vCPUs (AMD EPYC)"}], "the RPA": [{"method": "RPA", "program": "VASP 6.6.1", "structure_from": "r²SCAN", "uncertainty_of_the_calculation": {"formation energy": 0.03, "cohesive energy": 0.05}, "notes": ["The RPA's orbitals, r²SCAN's and not PBEsol's, were chosen here partly because they matched measured energies and volumes slightly better, in tests that may have included this crystal."], "values": {"formation energy": -0.29, "cohesive energy": 2.29}}], "quantum Monte Carlo and coupled clusters": [{"method": "AFQMC", "program": "Our DFT code; VASP 6.6.1", "structure_from": "r²SCAN", "uncertainty_of_the_calculation": {"cohesive energy": 0.06}, "notes": ["Our DFT code calculated the energy by auxiliary-field quantum Monte Carlo (AFQMC) for the structure that r²SCAN relaxed, in a supercell of 24 atoms at one k-point, with a basis made from PBEsol's orbitals. VASP carried it to the infinite crystal by the random-phase approximation (RPA) on Hartree–Fock orbitals."], "values": {"cohesive energy": 2.38}}, {"method": "diffusion Monte Carlo", "program": "QMCPACK 4.4.0; Quantum ESPRESSO 7.5", "structure_from": "r²SCAN", "uncertainty_of_the_calculation": {"cohesive energy": 0.07}, "values": {"cohesive energy": 2.35}, "notes_on_the_results": {"notes": ["The walks' statistics alone give an error of 0.006. In our tests this set-up bound four binary compounds of Mg or Al too weakly, by 0.05 to 0.12 eV per atom, so the cohesive energy of MgH₂ may be too low by about that much."]}}]}, "without_a_value": [{"methods": ["r²SCAN-L in VASP"], "why": "Our set-up doesn't run it."}]}